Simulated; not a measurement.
{"formula": "Nb2CoSi2", "space_group": "Immm", "property": "relaxed structure and formation energy", "method": {"name": "r²SCAN", "program": "dft", "known_error": "On magnetic metals in our tests, it missed measured formation enthalpies by 0.08 eV per atom and volumes by 2% on average. Its competing phases and elements may have used one too. Put on one zero, their energies agreed within 0.13 meV per atom in nine of ten, but about one magnetic run in fifty ended in another state."}, "notes": ["A learned potential took the relaxation's first steps, and DFT finished it. No distortion of lower symmetry was looked for, except any that an order of spins or orbitals brings, so the crystal may be unstable against one.", "The hull is built from a list of measured and predicted phases of these elements, in the same method. Most of those were relaxed by a learned potential and then loosely by DFT, which in a few left the potential's cell as it was.", "In our tests the cohesive energies of 22 transition metals missed by 0.4 eV per atom on average, and a compound carries its elements' errors in proportion.", "The states at the Fermi level are averaged over about 0.1 eV.", "The formation energy is relative to bcc Nb, ferromagnetic fcc Co (lower in r²SCAN than its usual form) and diamond Si.", "r²SCAN puts the magnetic metals Cr, Fe and Co too low in energy beside many of their compounds, so one that has been made can seem unstable, most of all where that element is among its competing phases. In our tests, the formation energies of CoSb, Co₂P, Zr₂Co, HfCo₂, FeGe, FeSi and Cr₃Si lay about 0.1 to 0.2 eV per atom above measured ones, but those of Pt's alloys with Cr or Fe (CrPt₃, FePt, FePt₃ and Fe₃Pt) lay about as far below."], "caution": "Some of these results are doubtful; see the notes after them.", "values": {"formation_energy_eV_per_atom": -0.686, "energy_above_hull_meV_per_atom": 0, "cohesive_energy_eV_per_atom": 6.07, "band_gap_eV": 0.0, "states_at_fermi_level_per_eV_per_atom": 0.56, "unenhanced_sommerfeld_coefficient_mJ_per_K2_per_mol_of_atoms": 1.33, "density_g_per_cm3": 7.12, "volume_Å3_per_atom": 14.04, "magnetic_order": "ferromagnetic", "kind_of_order_is_decided_in_this_method": false, "net_moment_μB_per_formula_unit": 0.41, "dimensions_of_bonding": 3, "is_polar": false, "nearest_neighbours_Å": {"Co–Si": 2.23, "Nb–Si": 2.67}, "neighbours": {"Nb": "6 Si at 2.67 Å, 4 Co (2 at 2.94 and 2 at 2.96 Å) and 5 Nb (1 at 3.14 and 4 at 3.18 Å)", "Co": "4 Si at 2.23 Å and 8 Nb (4 at 2.94 and 4 at 2.96 Å) [icosahedron]", "Si": "2 Co at 2.23 Å, 2 Si at 2.38 and 2.64 Å and 6 Nb at 2.67 Å"}, "shortest_distances_of_other_pairs_Å": {"Co–Co": 3.6}, "lowest_mixture_of_other_formulas": [{"formula": "Nb4Co4Si7", "space_group": "I4/mmm", "share_of_atoms": 0.4, "formation_energy_eV_per_atom": -0.639, "structure_is_from": "the Materials Project"}, {"formula": "Nb5Si3", "space_group": "I4/mcm", "share_of_atoms": 0.32, "formation_energy_eV_per_atom": -0.738, "structure_is_from": "the Materials Project"}, {"formula": "NbCoSi", "space_group": "Pnma", "share_of_atoms": 0.28, "formation_energy_eV_per_atom": -0.69, "structure_is_from": "the Materials Project"}], "energy_above_that_mixture_meV_per_atom": -1}, "structure": {"cell": {"a": 3.596, "b": 5.021, "c": 7.777}, "sites": [["Nb", "4i", 0, 0, 0.2983], ["Co", "2b", 0, 0.5, 0.5], ["Si", "4g", 0, 0.2631, 0]], "relaxed_in": "r²SCAN", "before_relaxation": {"source": "a guess, made by putting other elements into another crystal's structure, and relaxing or resizing it with learned potentials", "space_group": "Immm", "cell": {"a": 3.59, "b": 5.032, "c": 7.785}, "sites": [["Nb", "4i", 0, 0, 0.2989], ["Co", "2b", 0, 0.5, 0.5], ["Si", "4g", 0, 0.2614, 0]]}}, "notes_on_the_results": {"notes": ["Another structure of this formula, one from OQMD in space group C2/m, lies 19 meV per atom above the crystal.", "The relaxed crystal is itself among the listed phases, one built by analogy with a form of Nb₂CoB₂.", "The magnetic order is undecided, since the lowest states are too close to rank with confidence. DFT often gives a metal weak moments that the real one lacks, so this one's may not be real."]}, "run_times": {"relaxation_and_ground_state": ["The learned potential PET-OMat, first guess at the structure, which DFT may not use (5 atoms): 7 s on 4 vCPUs (Intel Xeon).", "r²SCAN single point, 10 runs: from 10 s (5 atoms, 135 k-points, spin-polarised) to 40 s (5 atoms, 1,536 k-points, spin-polarised) on 4 vCPUs (AMD EPYC), summing to 3.5 min.", "r²SCAN single point, 6 runs (spin-polarised): from 11 s (10 atoms, 288 k-points, light settings) to 36 s (20 atoms, 192 k-points, light settings) on 16 vCPUs (AMD EPYC), summing to 1.8 min.", "r²SCAN relaxation, 5 runs: from 9 s (5 atoms, 1,920 k-points, 5 steps) to 32 s (10 atoms, 960 k-points, spin-polarised, 5 steps) on 16 vCPUs (AMD EPYC), summing to 91 s.", "r²SCAN single point (20 atoms, 192 k-points, spin-polarised, light settings): 40 s on 16 vCPUs (AMD EPYC).", "r²SCAN single point with band energies (5 atoms, 1,920 k-points, bands at 514 k-points, spin-polarised): 16 s on 16 vCPUs (AMD EPYC).", "Together these used 83 vCPU-minutes."]}}